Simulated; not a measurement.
{"formula": "Ti2RhGe2", "space_group": "P4/mbm", "property": "orbital make-up of the electronic states", "method": {"name": "r²SCAN, with Löwdin's projections of the states", "program": "our DFT code", "known_error": "In our tests on 61 crystals, our DFT code and VASP agreed within 0.05 eV on a centre and 1 point on a share nine times in ten, but another choice of orbitals often changes a share by 10 to 60% of itself, and typically moves a centre by 0.1 eV, or by 0.3 for an early metal's d and 0.7 for a metal's p."}, "notes": ["Our DFT code projects the states on free atoms' orbitals, made orthogonal by Löwdin's method, and our own script averages over energy, so counts and shares are approximate.", "A shell's centre is the mean energy of the middle 80% of its filled states, over all its element's atoms, and its marks are the means around their 10% and 90% points. Its count includes its share of the bonds, so a formally empty shell has one too.", "Energies are from the Fermi level, and states are counted down to −12 eV, or −17 for Ti 3d, Ge 4s and Ge 4p. A shell may have gaps between its marks, so its centre is a mean and needn't be a level. Weight in a distant band can pull a mark far out, and the centre too.", "Densities of states are of both spins, and are converged to about 5%, except beside narrow peaks and in dips. Those at the Fermi level are averaged over about 0.1 eV, so beside a steep edge they take in its tail.", "The rest of the states lies in shells that aren't named, such as most elements' outer s, or in no orbital, as between the atoms. Most metals' empty p shells aren't projected on, so their neighbours' counts and shares take in part of that weight."], "structure": {"cell": {"a": 6.293, "c": 3.907}, "sites": [["Ti", "4g", 0.1629, 0.6629, 0], ["Rh", "2b", 0, 0, 0.5], ["Ge", "4h", 0.3596, 0.8596, 0.5]], "relaxed_in": "r²SCAN", "starting_structure": "a calculated one from the Alexandria database"}, "values": {"filled_shells": {"Ti 3d": {"electrons_per_atom": 2.9, "centre_eV": -1.96, "lower_mark_eV": -5.4, "upper_mark_eV": -0.3}, "Rh 4d": {"electrons_per_atom": 8.3, "centre_eV": -3.09, "lower_mark_eV": -5.2, "upper_mark_eV": -1.3}, "Ge 4s": {"electrons_per_atom": 1.3, "centre_eV": -9.77, "lower_mark_eV": -11.8, "upper_mark_eV": -5.6}, "Ge 4p": {"electrons_per_atom": 3.0, "centre_eV": -3.97, "lower_mark_eV": -7.2, "upper_mark_eV": -1.8}}, "states_at_the_fermi_level_per_eV_per_atom": 0.52, "mean_states_per_eV_per_atom_in_ranges_from_the_fermi_level": {"−1.5 to 0 eV": 0.55, "−0.3 to 0 eV": 0.61, "0 to 0.3 eV": 0.45, "0 to 1.5 eV": 0.96}, "shares_at_the_fermi_level_percent": {"Ti 3d": 71, "Rh 4d": 18, "Ge 4p": 6, "Ge 4s": 1, "the rest": 5}, "states_at_the_fermi_level_per_eV_per_atom_of_its_element": {"Ti 3d": 0.93, "Rh 4d": 0.46, "Ge 4s": 0.011, "Ge 4p": 0.072}}, "ground_state": {"method": "r²SCAN", "program": "our DFT code", "energy_above_hull_meV_per_atom": 49, "magnetic_order": "none"}, "notes_on_the_results": {"notes": ["Within 1.5 eV of the Fermi level the density of states, per eV and atom and averaged over about 0.1 eV, is highest (1.60) at +1.05 eV. Within 1.5 eV of the Fermi level it is lowest (0.41) at −1.15 eV."]}, "run_times": {"this_property": ["Our DFT code, r²SCAN single point with density of states (10 atoms, 324 k-points, 2,057-point k-mesh for the density of states): 17 s on 16 vCPUs (AMD EPYC)."]}}